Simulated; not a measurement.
{"molecule": "TiClBr3", "what": "How tribromochlorotitanium ionises, takes up an electron and breaks into ions, in the gas", "formula": "Br3ClTi", "about": "Each species is calculated as one molecule in vacuum, in its lowest form found. Molecules are chosen to fill series, and some have never been made.", "series": ["The ions of MClBr3, in the gas", "The ions of TiBr3X, in the gas", "The ions of TiClX3, in the gas", "The ions of TiCl₄₋ₙBrₙ, in the gas", "The ions of TiClBrₙ, in the gas", "Ions by the loss of Cl from MClBr3, in the gas", "Ions by the loss of X from TiBr3X, in the gas", "Ions by the loss of Cl from TiClX3, in the gas", "Ions by the loss of Cl from TiCl₄₋ₙBrₙ, in the gas", "Ions by the loss of Cl from TiClBrₙ, in the gas", "Ions by the loss of Br from MClBr3, in the gas", "Ions by the loss of Br from TiBr3X, in the gas", "Ions by the loss of X from TiClX3, in the gas", "Ions by the loss of Br from TiCl₄₋ₙBrₙ, in the gas", "Ions by the loss of Br from TiClBrₙ, in the gas"], "method": {"program": "PySCF 2.15.1, with density fitting. Our own code converges most of its orbitals, by direct minimisation, moves the atoms, and does some of its sums in a faster order.", "structures": "Relaxed in ωB97X-D3(BJ) and def2-TZVP (def2-SVP on C and H past 12 atoms), with core potentials beyond Kr, and with diffuse s and p functions for an anion. Differences of its forces gave the harmonic vibrations. Hirshfeld's charges and spins rest on spherical, spin-restricted Hartree–Fock atoms in their ground configurations, with fractional fillings.", "search": "A neutral's shapes, conformers and spins were searched with the learned potential OrbMol-v2, and then with DFT. Each ion was relaxed in its likely spins, first in def2-SVP, from the neutral's structure, from forms that the potential proposed and, with up to 8 atoms, from stretched and bent ones. It's the lowest form that any start reached, even if its bonds changed. Other isomers weren't searched for, and may lie lower.", "energies": "Differences of single points on those structures, with all electrons and scalar relativity (X2C), in x2c-TZVPPall with diffuse s, p and d functions (on H, x2c-TZVPall with a diffuse s). Each electronic state is the lowest found in ωB97X-D3(BJ), and the other methods start from it. Open shells are unrestricted, and so is a singlet where that was found to lower it. The main method is ωB97M-V, whose VV10 term is added after convergence, and B2GP-PLYP is a double hybrid. Each species has the spin that is lowest in ωB97M-V, unless all three other functionals put another lower. PBE0, and r²SCAN more so, tend to spread a hole or an extra electron too widely, which makes such ions too stable. An anion counts only if it holds its electron, in ωB97M-V and at its own structure, since the energy of one that doesn't depends on the basis.", "CCSD(T)": "On BHandHLYP's determinant of the same state, in x2c-QZVPPall with diffuse s to f functions (on H, x2c-TZVPPall with diffuse s and p). The empty orbitals are cut to the natural ones with fillings over about 10⁻⁴, and MP2 adds the rest. The valence is correlated, with the outer core of groups 1 to 12 and the filled d shell of groups 13 and 14. It isn't extrapolated to a complete basis.", "shared_terms": "Every method's value includes the same spin–orbit shift, from two-component X2C with Boettger's screening, in a split-valence basis, with 30% exact and 70% non-collinear Slater exchange, whose spin part is scaled where a transition metal's spin would otherwise change. In tests that scaling itself lowered a state by up to 0.14 eV (2% of an ionisation energy), and which states had it isn't recorded. The shift can also miss much of a degenerate level's lowering, which matters most in small radicals of heavy metals. Adiabatic values and thresholds are for 0 K, with the same unscaled zero-point energies. Vertical ones have none. An affinity is positive where the anion lies below the neutral.", "neutrals_whose_search_was_refined_in_PBE0-D3(BJ)_in_dft": ["TiBr3"]}, "checks_against_measurements": ["On 24 measured vertical ionisation energies of transition metals' compounds (d⁰ and d¹⁰ halides and oxides, metallocenes and two carbonyls), ωB97M-V is off by a mean of 0.22 eV (2.3%), which passes the limit of 5% that was set beforehand, as do its trends. Its mean signed error is -0.7%, and its largest is 0.64 eV. Its differences between related molecules are 32% off, and 27 of the 30 that are clearly not zero have the right sign. The other methods' mean errors are PBE0-D3(BJ) 3.5% on 24, r²SCAN-D4 4.2% on 24, B2GP-PLYP-D3(BJ) 4.2% on 24, CCSD(T) 1.6% on 16.", "On 23 measured adiabatic ionisation energies of transition metals' compounds (small oxides, carbonyls, Cp compounds and three monofluorides), ωB97M-V is off by a mean of 0.22 eV (2.9%), which passes the limit of 5% that was set beforehand, as do its trends. It had no case like this one, so this counts as unchecked.", "On 36 measured adiabatic electron affinities of transition metals' compounds (mostly oxides and carbonyls, with only two halides), ωB97M-V is off by a mean of 0.20 eV (9.8%), which passes the limit of 12% that was set beforehand, as do its trends. It had no case like this one, so this counts as unchecked.", "On 14 measured vertical detachment energies (two thirds of them of metal halides' closed-shell anions), ωB97M-V is off by a mean of 0.13 eV (2.7%), but that is too few to judge. It gave no value for 1 more. Its mean signed error is -2.0%, and its largest is 0.22 eV. Its differences between related molecules are 17% off, and 5 of the 5 that are clearly not zero have the right sign. The other methods' mean errors are PBE0-D3(BJ) 11.1% on 14, r²SCAN-D4 15.0% on 14, B2GP-PLYP-D3(BJ) 5.4% on 14, CCSD(T) 1.2% on 14.", "On 16 measured thresholds of dissociative ionisation (of halomethanes, three hydrides and three carbonyls), ωB97M-V is off by a mean of 0.25 eV (2.1%), which passes the limit of 3% that was set beforehand, as do its trends. It had no case like this one, so this counts as unchecked.", "Vertical affinities and the other thresholds have no check of their own."], "check_of_the_search": "120 of these molecules, of up to 25 atoms, were drawn at random and calculated again from other starts, with twice the search. Of 63 main-group ones, 59 kept their ionisation energies and adiabatic affinity within 0.05 eV (about 0.5% of an ionisation energy), and in 1 a value changed by over 0.2 eV or only one search found the ion. Of 57 with a transition metal, 54 kept their ionisation energies and adiabatic affinity within 0.05 eV (about 0.5% of an ionisation energy), and in none a value changed by over 0.2 eV or only one search found the ion.", "check_in_a_second_code": "Psi4 1.11 repeated ωB97M-V's single points for 56 small molecules drawn at random, from its own first guess and with no search for the electronic state. Of 99 adiabatic ionisation energies and affinities, 88 agree within 0.02 eV (about 0.2% of an ionisation energy, or 1% of an affinity), and 9 differ by over 0.1 eV. In 8 of those Psi4's total energies are the higher, as they would be if it stopped in a higher state. The median difference is 0.3 meV. ", "doubts": ["Some of these results are doubtful; see the notes after them."], "ionisation": {"vertical_ionisation_energy": {"eV": {"ωB97M-V": 10.73, "PBE0-D3(BJ)": 10.41, "r²SCAN-D4": 10.27, "B2GP-PLYP-D3(BJ)": 10.58, "CCSD(T)": 10.69}, "agreement": "They agree on its sign, and span 0.46 eV (4% of ωB97M-V's).", "of_which_eV": {"spin–orbit": -0.09}}, "adiabatic_ionisation_energy": {"eV": {"ωB97M-V": 10.38, "PBE0-D3(BJ)": 10.24, "r²SCAN-D4": 10.25, "B2GP-PLYP-D3(BJ)": 10.36, "CCSD(T)": 10.45}, "agreement": "They agree on its sign, and span 0.21 eV (2% of ωB97M-V's).", "of_which_eV": {"zero-point": -0.01, "spin–orbit": -0.02}}, "the_ion's_relaxation_from_the_neutral's_structure_in_ωB97M-V_eV": -0.41, "the_orbital_that_is_emptied_in_ωB97M-V": {"percent_on": {"Br 4p": 100}, "rms_radius_Å": 2.5, "without_that_electron_it_is_a": "doublet"}}, "attachment": {"vertical_electron_affinity": {"eV": {"ωB97M-V": 2.71, "PBE0-D3(BJ)": 2.45, "r²SCAN-D4": 2.04, "B2GP-PLYP-D3(BJ)": 2.12, "CCSD(T)": 2.3}, "agreement": "They agree on its sign, and span 0.67 eV (25% of ωB97M-V's).", "of_which_eV": {"spin–orbit": 0.0}}, "adiabatic_electron_affinity": {"eV": {"ωB97M-V": 3.25, "PBE0-D3(BJ)": 2.94, "r²SCAN-D4": 2.55, "B2GP-PLYP-D3(BJ)": 2.63, "CCSD(T)": 2.79}, "agreement": "They agree on its sign, and span 0.70 eV (22% of ωB97M-V's).", "of_which_eV": {"zero-point": 0.03, "spin–orbit": -0.01}}, "anion's_vertical_detachment_energy": {"eV": {"ωB97M-V": 3.63, "PBE0-D3(BJ)": 3.28, "r²SCAN-D4": 2.8, "B2GP-PLYP-D3(BJ)": 2.91, "CCSD(T)": 3.11}, "agreement": "They agree on its sign, and span 0.83 eV (23% of ωB97M-V's).", "of_which_eV": {"spin–orbit": -0.01}}, "the_ion's_relaxation_from_the_neutral's_structure_in_ωB97M-V_eV": -0.51, "the_extra_electron's_orbital_in_the_relaxed_anion_in_ωB97M-V": {"percent_on": {"Ti 3d": 72, "Br 4p": 16, "Cl 3p": 4, "beyond the free atoms' filled and partly filled shells": 8}, "rms_radius_Å": 1.4, "without_that_electron_it_is_a": "singlet"}}, "breaking": {"a_threshold_is": "The least energy that an electron has to bring, for two parts at rest in their lowest forms. An ion can appear later than that, since no barrier or rate of breaking is calculated, and attachment happens only at the molecule's resonances, which aren't calculated either. A negative threshold means that the step gives out energy. To break a bond into neutrals or an ion pair, an electron usually has to excite the molecule first, which can take several eV more than the energy given. Only the breaks that are listed were calculated, and another, such as one within a ligand or the loss of H2 or HX, may need less.", "breaks": [{"parts": [{"species": "TiBr3", "name": "titanium tribromide", "spins": {"TiBr3": "doublet", "TiBr3⁺": "singlet", "TiBr3⁻": "triplet"}, "in_ωB97M-V_eV": {"adiabatic ionisation energy": 8.94, "adiabatic electron affinity": 2.45}}, {"species": "Cl", "name": "chlorine atom", "spins": {"Cl": "doublet", "Cl⁺": "triplet", "Cl⁻": "singlet"}, "in_ωB97M-V_eV": {"adiabatic ionisation energy": 12.99, "adiabatic electron affinity": 3.59}}], "thresholds": [{"bond dissociation energy at 0 K": "TiClBr3 → TiBr3 + Cl", "eV": {"ωB97M-V": 3.6, "PBE0-D3(BJ)": 3.8, "r²SCAN-D4": 4.16, "B2GP-PLYP-D3(BJ)": 4.13, "CCSD(T)": 4.01}, "agreement": "They agree on its sign, and span 0.56 eV (16% of ωB97M-V's).", "of_which_eV": {"zero-point": -0.05, "spin–orbit": -0.04}}, {"dissociative ionisation": "e⁻ + TiClBr3 → TiBr3⁺ + Cl + 2 e⁻", "eV": {"ωB97M-V": 12.54, "PBE0-D3(BJ)": 12.49, "r²SCAN-D4": 12.53, "B2GP-PLYP-D3(BJ)": 12.43, "CCSD(T)": 12.51}, "agreement": "They agree on its sign, and span 0.11 eV (1% of ωB97M-V's).", "of_which_eV": {"zero-point": -0.04, "spin–orbit": -0.05}, "dissociation_energy_of_TiClBr3⁺_into_these_in_ωB97M-V_eV": 2.16}, {"dissociative ionisation": "e⁻ + TiClBr3 → TiBr3 + Cl⁺ + 2 e⁻", "eV": {"ωB97M-V": 16.58, "PBE0-D3(BJ)": 16.77, "r²SCAN-D4": 17.19, "B2GP-PLYP-D3(BJ)": 17.02, "CCSD(T)": 16.91}, "agreement": "They agree on its sign, and span 0.61 eV (4% of ωB97M-V's).", "of_which_eV": {"zero-point": -0.05, "spin–orbit": -0.01}, "dissociation_energy_of_TiClBr3⁺_into_these_in_ωB97M-V_eV": 6.2}, {"dissociative attachment": "e⁻ + TiClBr3 → TiBr3⁻ + Cl", "eV": {"ωB97M-V": 1.15, "PBE0-D3(BJ)": 1.55, "r²SCAN-D4": 2.13, "B2GP-PLYP-D3(BJ)": 1.94, "CCSD(T)": 1.82}, "agreement": "They agree on its sign, and span 0.98 eV (85% of ωB97M-V's).", "of_which_eV": {"zero-point": -0.07, "spin–orbit": -0.03}, "dissociation_energy_of_TiClBr3⁻_into_these_in_ωB97M-V_eV": 4.4}, {"dissociative attachment": "e⁻ + TiClBr3 → TiBr3 + Cl⁻", "eV": {"ωB97M-V": 0.01, "PBE0-D3(BJ)": 0.28, "r²SCAN-D4": 0.59, "B2GP-PLYP-D3(BJ)": 0.62, "CCSD(T)": 0.49}, "agreement": "They leave its sign open, as one is within 0.05 eV of zero, and span 0.61 eV.", "of_which_eV": {"zero-point": -0.05, "spin–orbit": 0.0}, "dissociation_energy_of_TiClBr3⁻_into_these_in_ωB97M-V_eV": 3.26}, {"ion pair": "e⁻ + TiClBr3 → TiBr3⁺ + Cl⁻ + e⁻", "eV": {"ωB97M-V": 8.96, "PBE0-D3(BJ)": 8.97, "r²SCAN-D4": 8.96, "B2GP-PLYP-D3(BJ)": 8.92, "CCSD(T)": 8.99}, "agreement": "They agree on its sign, and span 0.07 eV (1% of ωB97M-V's).", "of_which_eV": {"zero-point": -0.04, "spin–orbit": -0.01}}]}, {"parts": [{"species": "TiClBr2", "name": "dibromochlorotitanium", "spins": {"TiClBr2": "doublet", "TiClBr2⁺": "singlet", "TiClBr2⁻": "triplet"}, "in_ωB97M-V_eV": {"adiabatic ionisation energy": 9.02, "adiabatic electron affinity": 2.37}}, {"species": "Br", "name": "bromine atom", "spins": {"Br": "doublet", "Br⁺": "triplet", "Br⁻": "singlet"}, "in_ωB97M-V_eV": {"adiabatic ionisation energy": 11.71, "adiabatic electron affinity": 3.23}}], "thresholds": [{"bond dissociation energy at 0 K": "TiClBr3 → TiClBr2 + Br", "eV": {"ωB97M-V": 2.84, "PBE0-D3(BJ)": 3.15, "r²SCAN-D4": 3.52, "B2GP-PLYP-D3(BJ)": 3.5, "CCSD(T)": 3.33}, "agreement": "They agree on its sign, and span 0.68 eV (24% of ωB97M-V's).", "of_which_eV": {"zero-point": -0.04, "spin–orbit": -0.15}}, {"dissociative ionisation": "e⁻ + TiClBr3 → TiClBr2⁺ + Br + 2 e⁻", "eV": {"ωB97M-V": 11.86, "PBE0-D3(BJ)": 11.93, "r²SCAN-D4": 11.99, "B2GP-PLYP-D3(BJ)": 11.95, "CCSD(T)": 11.94}, "agreement": "They agree on its sign, and span 0.13 eV (1% of ωB97M-V's).", "of_which_eV": {"zero-point": -0.02, "spin–orbit": -0.15}, "dissociation_energy_of_TiClBr3⁺_into_these_in_ωB97M-V_eV": 1.48}, {"dissociative ionisation": "e⁻ + TiClBr3 → TiClBr2 + Br⁺ + 2 e⁻", "eV": {"ωB97M-V": 14.55, "PBE0-D3(BJ)": 14.9, "r²SCAN-D4": 15.33, "B2GP-PLYP-D3(BJ)": 15.17, "CCSD(T)": 15.0}, "agreement": "They agree on its sign, and span 0.78 eV (5% of ωB97M-V's).", "of_which_eV": {"zero-point": -0.04, "spin–orbit": -0.2}, "dissociation_energy_of_TiClBr3⁺_into_these_in_ωB97M-V_eV": 4.17}, {"dissociative attachment": "e⁻ + TiClBr3 → TiClBr2⁻ + Br", "eV": {"ωB97M-V": 0.47, "PBE0-D3(BJ)": 0.95, "r²SCAN-D4": 1.53, "B2GP-PLYP-D3(BJ)": 1.36, "CCSD(T)": 1.2}, "agreement": "They agree on its sign, and span 1.06 eV (226% of ωB97M-V's).", "of_which_eV": {"zero-point": -0.06, "spin–orbit": -0.14}, "dissociation_energy_of_TiClBr3⁻_into_these_in_ωB97M-V_eV": 3.72}, {"dissociative attachment": "e⁻ + TiClBr3 → TiClBr2 + Br⁻", "eV": {"ωB97M-V": -0.39, "PBE0-D3(BJ)": -0.11, "r²SCAN-D4": 0.19, "B2GP-PLYP-D3(BJ)": 0.27, "CCSD(T)": 0.07}, "agreement": "They disagree on its sign, and span 0.66 eV (169% of ωB97M-V's).", "of_which_eV": {"zero-point": -0.04, "spin–orbit": 0.01}, "dissociation_energy_of_TiClBr3⁻_into_these_in_ωB97M-V_eV": 2.86}, {"ion pair": "e⁻ + TiClBr3 → TiClBr2⁺ + Br⁻ + e⁻", "eV": {"ωB97M-V": 8.63, "PBE0-D3(BJ)": 8.67, "r²SCAN-D4": 8.66, "B2GP-PLYP-D3(BJ)": 8.71, "CCSD(T)": 8.68}, "agreement": "They agree on its sign, and span 0.08 eV (1% of ωB97M-V's).", "of_which_eV": {"zero-point": -0.02, "spin–orbit": 0.0}}]}], "notes": ["In ωB97M-V the lowest dissociative ionisation here is e⁻ + TiClBr3 → TiClBr2⁺ + Br + 2 e⁻, at 11.86 eV. It's the lowest in the other methods too.", "In ωB97M-V the lowest dissociative attachment here is e⁻ + TiClBr3 → TiClBr2 + Br⁻, at -0.39 eV. It's the lowest in the other methods too."]}, "structures": [{"species": "TiClBr3", "spin": "singlet", "starts_relaxed": {"by the learned potential": 16, "by DFT": 5}, "in_ωB97X-D3(BJ)": {"parts": [{"part": "Ti", "count": 1, "Hirshfeld_charge_e": 0.33}, {"part": "Cl", "count": 1, "distances_Å": {"Ti–Cl": 2.153}, "Hirshfeld_charge_e": -0.1}, {"part": "Br", "count": 3, "distances_Å": {"Ti–Br": 2.299}, "Hirshfeld_charge_e": -0.07}], "angles_degrees": {"Br–Ti–Br": [109], "Br–Ti–Cl": [110]}, "zero_point_energy_eV": 0.13, "harmonic_wavenumbers_cm⁻¹": "78 78 101 106 106 280 420 420 507", "atoms_Å": "Ti 0.000 0.000 0.000; Cl 0.414 -1.965 -0.777; Br -2.252 0.202 0.420; Br 0.637 1.588 -1.536; Br 1.169 0.328 1.953"}}, {"species": "TiClBr3⁺", "spin": "doublet", "⟨S²⟩_in_ωB97M-V": 0.76, "starts_relaxed": {"by the learned potential": 22, "by DFT": 9}, "in_ωB97X-D3(BJ)": {"parts": [{"part": "Ti", "count": 1, "Hirshfeld_charge_e": 0.46, "Hirshfeld_spin": -0.03}, {"part": "Cl", "count": 1, "distances_Å": {"Ti–Cl": 2.105}, "Hirshfeld_charge_e": 0.03, "Hirshfeld_spin": 0.01}, {"part": "Br", "count": 2, "distances_Å": {"Ti–Br": 2.375}, "Hirshfeld_charge_e": 0.21, "Hirshfeld_spin": 0.51}, {"part": "Br", "count": 1, "distances_Å": {"Ti–Br": 2.244}, "Hirshfeld_charge_e": 0.09, "Hirshfeld_spin": 0.01}], "angles_degrees": {"Br–Ti–Br": [76, 115], "Br–Ti–Cl": [115, 116]}, "zero_point_energy_eV": 0.125, "harmonic_wavenumbers_cm⁻¹": "57 71 77 96 130 265 287 462 564", "atoms_Å": "Ti 0.000 0.000 0.000; Cl 0.344 -1.901 -0.836; Br -2.256 0.740 -0.037; Br -0.006 1.808 -1.538; Br 1.098 0.395 1.917"}}, {"species": "TiClBr3⁻", "spin": "doublet", "⟨S²⟩_in_ωB97M-V": 0.75, "starts_relaxed": {"by the learned potential": 22, "by DFT": 9}, "in_ωB97X-D3(BJ)": {"parts": [{"part": "Ti", "count": 1, "Hirshfeld_charge_e": 0.21, "Hirshfeld_spin": 0.9}, {"part": "Cl", "count": 1, "distances_Å": {"Ti–Cl": 2.264}, "Hirshfeld_charge_e": -0.29, "Hirshfeld_spin": 0.02}, {"part": "Br", "count": 3, "distances_Å": {"Ti–Br": 2.424}, "Hirshfeld_charge_e": -0.3, "Hirshfeld_spin": 0.02}], "angles_degrees": {"Br–Ti–Br": [106, 110, 111], "Br–Ti–Cl": [106, 112]}, "zero_point_energy_eV": 0.102, "harmonic_wavenumbers_cm⁻¹": "35 63 78 81 93 229 323 338 412", "atoms_Å": "Ti 0.000 0.000 0.000; Cl 0.505 -2.087 -0.719; Br -2.378 0.285 0.379; Br 0.630 1.704 -1.605; Br 1.233 0.294 2.070"}}], "notes_on_the_results": {"doubts": ["ωB97M-V is 0.73 eV from CCSD(T) for e⁻ + TiClBr3 → TiClBr2⁻ + Br (and over 0.35 eV for the vertical electron affinity, the adiabatic electron affinity, the anion's vertical detachment energy and 6 more thresholds), so the main value is unsure.", "CCSD(T) is unsure, since its triples move it by 1.15 eV for e⁻ + TiClBr3 → TiBr3⁻ + Cl (and over 0.6 eV for the vertical electron affinity, the adiabatic electron affinity, the anion's vertical detachment energy and 7 more thresholds)."]}, "run_times": ["search over shapes, conformers and spins, with the learned potential OrbMol-v2, 2 runs (4 to 5 atoms): 14 to 15 s each on 4 vCPUs (AMD EPYC).", "ωB97X-D3(BJ) relaxations of a neutral species, with its vibrations, and its single points in four functionals and with spin–orbit coupling, and its ions at that structure, its Hartree–Fock orbitals and its dipole in small fields, in PySCF (5 atoms): 742 s on 8 vCPUs (AMD EPYC).", "CCSD(T) in a quadruple-zeta basis, in PySCF, 18 runs (4 to 5 atoms): 136 to 2,148 s each on 16 vCPUs (AMD EPYC, Intel Xeon).", "search over the ions' shapes, conformers and spins, with the learned potential OrbMol-v2, 3 runs (4 to 5 atoms): 17 to 24 s each on 4 vCPUs (AMD EPYC).", "ωB97X-D3(BJ) relaxations of a cation, with its vibrations, and its single points in four functionals and with spin–orbit coupling, in PySCF (5 atoms): 1,034 s on 8 vCPUs (AMD EPYC).", "ωB97X-D3(BJ) relaxations of an anion, with its vibrations, and its single points in four functionals and with spin–orbit coupling, in PySCF (5 atoms): 1,556 s on 8 vCPUs (AMD EPYC).", "ωB97X-D3(BJ) relaxations of a neutral species, with its vibrations, and its single points in four functionals and with spin–orbit coupling, and its ions at that structure, its Hartree–Fock orbitals and its dipole in small fields, in PySCF, 4 runs (1 to 4 atoms): 18 to 1,322 s each on 4 vCPUs (AMD EPYC).", "ωB97X-D3(BJ) relaxations of a cation, with its vibrations, and its single points in four functionals and with spin–orbit coupling, in PySCF, 4 runs (1 to 4 atoms): 14 to 1,565 s each on 4 vCPUs (AMD EPYC, Intel Xeon).", "ωB97X-D3(BJ) relaxations of an anion, with its vibrations, and its single points in four functionals and with spin–orbit coupling, in PySCF, 4 runs (1 to 4 atoms): 13 to 2,745 s each on 4 vCPUs (AMD EPYC).", "CCSD(T) in a quadruple-zeta basis, in PySCF, 6 runs (1 atoms): 6 to 16 s each on 4 vCPUs (AMD EPYC)."]}